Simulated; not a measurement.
{"formula": "KFe3Cl12", "space_group": "R3c", "property": "electric field gradients and quadrupole couplings", "method": {"name": "r²SCAN+U+rVV10 (U = 2.5 eV on Fe)", "program": "dft", "known_error": "In our tests on 74 crystals, none a known magnet or with a U, 83 quadrupole couplings lay typically 10% from the measured ones, but small ones can be far off, and in four salts with nearly degenerate d orbitals Fe's Mössbauer splittings were mostly 1.6 to 3 times too large."}, "notes": ["The gradients are for atoms at rest. Vzz is the tensor's principal value of largest size. A coupling is the size of eQVzz/h, for the isotope's tabulated quadrupole moment Q (Stone, IAEA, INDC(NDS)-0833, 2021). A site's number counts its element's sites in the structure's order.", "The gradients are those of the magnetic state, whose order, uneven filling of the orbitals or slight distortion can give a site a gradient or an asymmetry that the structure's symmetry forbids. Where it makes a site's atoms differ, the largest is given. An NQR line leaves out the hyperfine field of that order, which would split it.", "The remaining notes are on the crystal's structure and ground state.", "r²SCAN+U+rVV10 can choose the wrong magnetic order, or give one to a crystal that really has none."], "caution": "Some of these results are doubtful; see the notes after them.", "values": {"sites": {"K": {"Vzz_1e21_V_per_m2": 0.02}, "Fe": {"Vzz_1e21_V_per_m2": -2.09, "asymmetry": 0.81}, "Cl1": {"Vzz_1e21_V_per_m2": 19.1, "asymmetry": 0.08, "Vzz_axis": "at 17° to its shortest bond (to Fe)", "isotope": "35Cl", "quadrupole_coupling_size_MHz": 37.8, "highest_NQR_line_MHz": 18.9}, "Cl2": {"Vzz_1e21_V_per_m2": 14.6, "asymmetry": 0.12, "Vzz_axis": "at 12° to its shortest bond (to Fe)", "isotope": "35Cl", "quadrupole_coupling_size_MHz": 28.9, "highest_NQR_line_MHz": 14.5}, "Cl3": {"Vzz_1e21_V_per_m2": 9.84, "asymmetry": 0.52, "Vzz_axis": "towards a neighbouring Fe", "isotope": "35Cl", "quadrupole_coupling_size_MHz": 19.4, "highest_NQR_line_MHz": 10.1}, "Cl4": {"Vzz_1e21_V_per_m2": -9.72, "asymmetry": 0.97, "Vzz_axis": "at 87° to its shortest bond (to Fe)", "isotope": "35Cl", "quadrupole_coupling_size_MHz": 19.2, "highest_NQR_line_MHz": 11.0}}}, "structure": {"cell": {"a": 10.601, "c": 32.021}, "sites": [["K", "6a", 0, 0, 0], ["Fe", "18b", 0.0194, 0.3616, 0.283], ["Cl", "18b", 0.0481, 0.4963, 0.4618], ["Cl", "18b", 0.0234, 0.4707, 0.3408], ["Cl", "18b", 0.0795, 0.5077, 0.2296], ["Cl", "18b", 0.0631, 0.5231, 0.1033]], "relaxed_in": "r²SCAN+U+rVV10 (U = 2.5 eV on Fe)", "starting_structure": "a calculated one from the Alexandria database"}, "ground_state": {"method": "r²SCAN+U+rVV10", "program": "dft", "energy_above_hull_meV_per_atom": 171, "magnetic_order": "ferromagnetic"}, "notes_on_the_results": {"notes": ["By Löwdin's projections, Cl1's p orbital along the axis of Vzz holds 1.58 electrons, and the two across it 1.90 each on average; Cl2's p orbital along the axis of Vzz holds 1.65 electrons, and the two across it 1.89 each on average; Cl3's p orbital along the axis of Vzz holds 1.73 electrons, and the two across it 1.88 each on average. These counts move charge from anions to cations, so they compare only between sites with like neighbours, and to about 0.03 electron. In our tests such counts followed large changes of a gradient, but not always those of about 10%.", "At K and Fe, a coarser mesh of k-points may change the gradient by up to a quarter, or by 0.04 × 10²¹ V/m² where it is small.", "At K the asymmetry comes out as 0.00, and 39K's coupling and highest NQR line as 0.034 and 0.017 MHz. Only Vzz is given as a value, and it shows only that the gradient is near zero, since in a metal so small a one may be mostly the k-mesh's noise.", "Where the asymmetry is near 1, Vzz's sign and axis say little.", "The remaining notes are on the crystal's structure and ground state.", "The crystal's relaxation moved far from the starting structure.", "The electrons with a U may settle in several states, and this is the lowest that a search found in this cell.", "The ground state's Fermi level lies about 0.3 eV below a gap of about 2.1 eV, with 4 holes between them for every 32 atoms.", "The crystal comes out as a metal with its U, which suits insulators: a U favours moments, and an order of charges or orbitals that would open a gap can be missed."]}, "run_times": {"this_property": ["r²SCAN+U+rVV10 single point with electric field gradients, 2 runs (32 atoms, spin-polarised): 2.9 min (4×4×4 k-mesh) and 4.4 min (100 k-points) on 16 vCPUs (Intel Xeon).", "r²SCAN+U+rVV10 single point (32 atoms, 100 k-points, spin-polarised): 5.8 min on 16 vCPUs (Intel Xeon).", "Together these used 3.5 vCPU-hours."]}}